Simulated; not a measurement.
{"formula": "SrIr3Ge7", "space_group": "R-3c", "property": "plasma frequency and Fermi velocity", "method": {"name": "r²SCAN", "program": "The DFT code and BoltzTraP2 26.3.1", "known_error": "In our tests on 28 metals, its plasma frequencies missed the measured ones by 13% in the median and were mostly too high, most of all in the magnets Fe and FeSn, at 1.7 and 2.6 times the measured."}, "notes": ["BoltzTraP2 interpolated the bands from 189 irreducible k-points. The sums over the Fermi surface are at 300 K, without spin–orbit coupling. The plasma frequency is Drude's, unscreened. All electrons are taken to have one mean free path λ, which isn't calculated. Correlations that make electrons heavier are left out."], "structure": {"cell": {"a": 7.937, "c": 20.9}, "sites": [["Sr", "6b", 0, 0, 0], ["Ir", "18e", 0.3166, 0, 0.25], ["Ge", "6a", 0, 0, 0.25], ["Ge", "36f", 0.0141, 0.2077, 0.1364]], "relaxed_in": "r²SCAN", "starting_structure": "a calculated one from the Alexandria database"}, "values": {"plasma_frequency_eV": 2.39, "rms_fermi_velocity_1e5_m_per_s": 3.47, "resistivity_times_mean_free_path_1e-16_ohm_m2": 34.0, "lowest_plasma_frequency_eV": 1.93, "highest_plasma_frequency_eV": 2.59, "resistivity_times_mean_free_path_along_best_axis_1e-16_ohm_m2": 28.6, "resistivity_times_mean_free_path_along_worst_axis_1e-16_ohm_m2": 54.7}, "ground_state": {"method": "r²SCAN", "program": "dft", "energy_above_hull_meV_per_atom": 5, "magnetic_order": "none"}, "notes_on_the_results": {"notes": ["The plasma frequency is 2.59 eV in the ab plane and 1.93 along c, with a root mean square of 2.39. On their own k-mesh, these sums have 0.31 states per eV and atom at the Fermi level.", "The resistivity times λ is 28.6 × 10⁻¹⁶ Ω m² in the ab plane and 54.7 along c, with a harmonic mean of 34.0."]}, "run_times": {"this_property": ["r²SCAN single point with band energies, 5 runs (22 atoms, 5×5×5 k-mesh): from 18 s (bands at 32 k-points) to 1.9 min (bands at 320 k-points) on 16 vCPUs (Intel Xeon), summing to 5.4 min.", "BoltzTraP2, band interpolation and Boltzmann transport, 3 runs (22 atoms, 5 bands): from 4 s (32 irreducible k-points) to 5 s (189 irreducible k-points) on 4 vCPUs (AMD EPYC), summing to 13 s.", "Together these used 88 vCPU-minutes."]}}